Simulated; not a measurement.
{"formula": "NiCu", "space_group": "P4/mmm", "property": "lattice thermal conductivity", "of": {"temperature_K": 600}, "method": {"name": "the phonons' Boltzmann equation with three-phonon, four-phonon and isotope scattering but none by electrons or spins, and wave-like tunnelling between branches, on forces from r²SCAN", "program": "The DFT code, phono3py 4.13 and FourPhonon 1.3, with our own scripts for the force constants", "known_error": "In our test on six metals, against the lattice's part in published calculations that have the electrons' scattering, three came within 15% and three were about 2 to 4 times too high, and four carbides and nitrides that we checked for their high values were 4 to 9 times too high."}, "notes": ["The conductivity is the ordered model's. Scattering by disorder is left out, so the disordered alloy's may be several times lower, above all where it mixes unlike masses.", "The conductivity is a mean over directions, for the perfect lattice as it is at 0 K, whether or not that survives to this temperature.", "The force constants were fitted to the forces in 82 randomly displaced supercells, without the long-range forces of Born charges, which need a gap.", "The forces are those of the ferromagnetic state that was calculated, at 0 K. Heat that the spins carry is left out, and so is their scattering of phonons. That scattering would lower the lattice's part, above all where the spins are disordered.", "In r²SCAN the crystal has no gap, or one of under 0.1 eV. Heat that electrons carry, which is most of a good metal's, is left out, and so is their scattering of phonons. In our test, InAs, InSb and black phosphorus, whose calculated gaps are under 0.1 eV, came within 13% of their measured conductivities. Cu, TiC and θ-TaN came within 15% of the lattice's part in published calculations that have that scattering, but W was 4 times as high. Al was about 2 to 3.5 times as high as published even without it. TiN, HfN, TaC and NbC, which were checked for their high values, were 4 to 9 times as high as published lattice parts.", "The strongest bonds set the cubic forces' share, which says little of a loosely held atom.", "The carriers' medians are weighted by the heat that each mode carries, and that of the free path needn't be the product of the other two. These medians follow whichever modes still carry the heat, so more scattering can raise them.", "Branches are counted from the lowest at each wavevector.", "The phonons' mesh has 10,625 wavevectors, and a listed mode's share of the heat is that of all its equivalent wavevectors together. The modes nearest Γ also stand for the longer waves that the mesh misses, so their shares, and those of the lowest frequencies, depend on the mesh. The four-phonon rates are sampled at random, so the lifetime and share of a mode that is scattered mostly that way can be far off.", "Tunnelling between branches is in the conductivity, and is left out of the shares of the heat and of the medians. Tunnelling isn't calculated again for any figure in grains, with one isotope or without four-phonon scattering.", "The grains' walls are taken to scatter every phonon.", "The heat capacity and the diffusivity too are the vibrations' alone.", "The supercells' electrons are smeared by 0.2 eV, which weakens any anomaly that comes from the Fermi surface.", "Wavevectors q are in the reciprocal axes of the conventional cell."], "caution": "The crystal's structure or ground state is in some doubt; see the notes after the results.", "structure": {"cell": {"a": 2.484, "c": 3.531}, "sites": [["Ni", "1a", 0, 0, 0], ["Cu", "1d", 0.5, 0.5, 0.5]], "relaxed_in": "r²SCAN", "starting_structure": "an ordered model of a disordered alloy, made by putting other elements into a structure from the Materials Project or the Crystallography Open Database and relaxing it with the learned potential PET-OMat"}, "values": {"conductivity_W_per_m_K": 9.9, "conductivity_by_axis_W_per_m_K": {"a": 9.5, "b": 9.5, "c": 11}, "isotopically_pure_conductivity_W_per_m_K": 10, "conductivity_in_100_nm_grains_W_per_m_K": 9.0, "lattice_thermal_diffusivity_mm2_per_s": 2.6, "isochoric_heat_capacity_MJ_per_m3_K": 3.73, "heat_carriers": {"median_free_path_nm": 4.9, "median_speed_km_per_s": 2.8, "median_lifetime_ps": 1.6, "percent_of_heat_capacity_that_carries_half_the_heat": 13}, "frequency_below_which_heat_is_carried_cm-1": {"50%": 151, "90%": 216}, "percent_of_heat_by_frequency_cm-1": {"0 to 25": 2, "25 to 50": 9, "50 to 75": 7, "75 to 100": 8, "100 to 125": 10, "125 to 150": 14, "150 to 175": 19, "175 to 200": 15, "200 to 225": 10, "225 to 250": 5, "over 250": 2}, "percent_of_heat_by_branch": {"1": 20, "2": 21, "3": 32, "4": 18, "5": 8, "6": 2}, "modes_that_carry_the_most_heat": [{"branch": 3, "at": "q = (1/25, 0, 0)", "equivalent_wavevectors": 4, "frequency_cm-1": 31, "speed_km_per_s": 5.7, "lifetime_ps": 26, "percent_of_heat": 1.3}, {"branch": 3, "at": "q = (1/25, 1/25, 0)", "equivalent_wavevectors": 4, "frequency_cm-1": 39, "speed_km_per_s": 5.0, "lifetime_ps": 37, "percent_of_heat": 1.3}, {"branch": 3, "at": "q = (0, 0, 1/17)", "equivalent_wavevectors": 2, "frequency_cm-1": 28, "speed_km_per_s": 5.0, "lifetime_ps": 51, "percent_of_heat": 1.1}, {"branch": 3, "at": "q = (1/25, 0, 1/17)", "equivalent_wavevectors": 8, "frequency_cm-1": 46, "speed_km_per_s": 5.9, "lifetime_ps": 10, "percent_of_heat": 1.0}, {"branch": 3, "at": "q = (1/25, 1/25, 1/17)", "equivalent_wavevectors": 8, "frequency_cm-1": 54, "speed_km_per_s": 5.7, "lifetime_ps": 8.4, "percent_of_heat": 0.7}, {"branch": 2, "at": "q = (1/25, 0, 0)", "equivalent_wavevectors": 4, "frequency_cm-1": 19, "speed_km_per_s": 3.5, "lifetime_ps": 29, "percent_of_heat": 0.6}, {"branch": 3, "at": "q = (2/25, 1/25, 0)", "equivalent_wavevectors": 8, "frequency_cm-1": 64, "speed_km_per_s": 5.3, "lifetime_ps": 8.2, "percent_of_heat": 0.5}, {"branch": 3, "at": "q = (2/25, 1/25, 1/17)", "equivalent_wavevectors": 16, "frequency_cm-1": 75, "speed_km_per_s": 5.6, "lifetime_ps": 3.5, "percent_of_heat": 0.5}], "heat_capacity_weighted_anharmonic_linewidth_percent_of_frequency": 2.6, "cubic_forces_at_classical_thermal_displacements_percent_of_harmonic": 24, "four_phonon_percent_of_heat_carrying_phonons_scattering": 22, "tunnelling_percent_of_conductivity": 2}, "ground_state": {"method": "r²SCAN", "program": "dft", "energy_above_hull_meV_per_atom": 80, "magnetic_order": "ferromagnetic"}, "notes_on_the_results": {"notes": ["The conductivity would be 49% higher without four-phonon scattering, and 15% lower in the relaxation-time approximation. The rise without four-phonon scattering is more than those collisions' share suggests, partly since it rests on modes with little other scattering, which are sampled coarsely.", "Our own correction for the longest sound waves, which phono3py's mesh samples poorly, gives 3% of the conductivity.", "A separate calculation of its harmonic spectrum, by frozen waves, found no imaginary mode at its own wavevectors.", "The remaining notes are on the crystal's structure and ground state.", "Another structure of this formula, one from the Materials Project in space group R-3m, lies 41 meV per atom below the crystal.", "DFT often gives a metal weak moments that the real one lacks, so this one's may not be real."]}, "run_times": {"this_property": ["Drawing of randomly displaced supercells: 1 s on 4 vCPUs (Intel Xeon).", "r²SCAN single point, 86 runs (spin-polarised): from 27 s (18 atoms, 80 k-points) to 2.8 min (30 atoms, 168 k-points) on 16 vCPUs (AMD EPYC), summing to 80 min.", "phono3py and FourPhonon, phonon Boltzmann transport with three-phonon scattering and randomly sampled four-phonon processes, after a fit of force constants to given forces (2 atoms, 10,625 three-phonon q-points): 4.8 min on 16 vCPUs (AMD EPYC).", "Together these used 23 vCPU-hours."]}}